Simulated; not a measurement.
{"formula": "LuH2", "space_group": "Fm-3m", "property": "sound speeds, the Debye temperature, and rough estimates of the thermal conductivity", "method": {"name": "Christoffel's equation for sound, starting from the crystal as relaxed in PBE", "program": "dft", "run_in": "PBE", "by_quantity": ["Debye temperature, longitudinal speed of sound, transverse speed of sound: PBE, from the elastic constants"], "in_general": "The elastic constants, from strained cells in the ground state's own method, give the speeds and the Debye temperature. Cahill's model gives the conductivity of a glass, and Slack's formula a rough one for the crystal, with no scattering calculated and the anharmonicity guessed from Poisson's ratio. In our test on 51 measured crystals, with r²SCAN's elastic constants, Slack's was typically off by a factor of 2.6, either way. The ground state's own program gives the stresses. Our own scripts fit the elastic constants to them, and apply the published formulas."}, "structure": {"cell": {"a": 5.019}, "sites": [["Lu", "4a", 0, 0, 0], ["H", "8c", 0.25, 0.25, 0.25]], "relaxed_in": "PBE", "starting_structure": "a measured one from the Crystallography Open Database"}, "values": {"longitudinal_sound_speed_of_a_polycrystal_in_km/s": 4.28, "shear_sound_speed_of_a_polycrystal_in_km/s": 2.53, "Debye_mean_of_the_sound_speeds_in_km/s": 2.78, "highest_sound_speed_in_any_direction_in_km/s": 4.57, "lowest_sound_speed_in_any_direction_in_km/s": 2.09, "acoustic_impedance_of_a_polycrystal_in_MRayl": 39.8, "Debye_temperature_from_the_elastic_constants_in_K": 377, "least_lattice_thermal_conductivity_at_300_K_by_Cahill's_model_in_W/(m_K)": 0.98, "lattice_thermal_conductivity_at_300_K_by_Slack's_formula_in_W/(m_K)": null}, "notes_on_the_results": {"notes": ["Sound, from the elastic constants by the DFT code's PBE: in a polycrystal 4.28 km/s lengthwise and 2.53 in shear, from a bulk modulus of 91.3 GPa, a shear modulus of 59.4 GPa and a density of 9.30 g/cm³. Its acoustic impedance is 39.8 MRayl.", "The three waves' speeds in km/s are 3.95, 2.87 and 2.87 along a. Over all directions they range from 2.09 to 4.57.", "Debye temperature: 377 K, from a mean speed of 2.78 km/s, which is over the single crystal's directions and weights the slowest waves most.", "Cahill's model gives 0.98 W/(m K) at 300 K for the conductivity that its lattice would have as a glass, which is roughly the least that it could have.", "In PBE it is a metal, whose electrons carry and scatter heat, so Slack's estimate is left out."]}, "run_times": {"this_calculation": ["PBE relaxation in a fixed cell for the elastic constants, 2 runs (3 atoms, 21×21×21 k-mesh, 3 steps): 8 to 12 s each on 16 vCPUs."]}}